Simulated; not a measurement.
{"formula": "Ga4SnSb2Te", "space_group": "I-42m", "property": "relaxed structure and formation energy", "method": {"name": "r²SCAN+rVV10", "program": "dft", "known_error": "On compounds with a large volume per atom in our tests, it missed measured formation enthalpies by 0.06 eV per atom and volumes by 1.7% on average."}, "notes": ["A learned potential took the relaxation's first steps, and DFT finished it. No distortion of lower symmetry was looked for, except any that an order of spins or orbitals brings, so the crystal may be unstable against one.", "The values with spin–orbit coupling rest on a further run, with no atom moved. All the others leave it out.", "The hull is built from a list of measured and predicted phases of these elements, in the same method. Most of those were relaxed by a learned potential and then loosely by DFT, which in a few left the potential's cell as it was.", "Our list of phases has no other structure of this formula, so none was compared.", "Its two gaps alone don't show whether spin–orbit coupling has inverted the bands.", "Without spin–orbit coupling, a narrow gap in r²SCAN+rVV10 of a compound of Sb, Te, Hg or Tl can be too wide as well as too narrow.", "With spin–orbit coupling a gap in r²SCAN+rVV10 is usually too narrow, unless the bands are inverted, so it needn't be nearer the real one than the gap without."], "caution": "Some of these results are doubtful; see the notes after them.", "values": {"formation_energy_eV_per_atom": -0.187, "energy_above_hull_meV_per_atom": 21, "cohesive_energy_eV_per_atom": 3.15, "band_gap_eV": 0.45, "gap_is_direct": true, "least_direct_gap_eV": 0.45, "density_g_per_cm3": 5.51, "volume_Å3_per_atom": 28.96, "magnetic_order": "none", "formation_energy_with_spin_orbit_eV_per_atom": -0.184, "band_gap_with_spin_orbit_eV": 0.26, "least_direct_gap_with_spin_orbit_eV": 0.26, "dimensions_of_bonding": 3, "is_polar": false, "nearest_neighbours_Å": {"Ga–Sn": 2.61, "Ga–Sb": 2.65, "Ga–Te": 2.74}, "neighbours": {"Ga": "1 Sn at 2.61 Å, 2 Sb at 2.65 Å and 1 Te at 2.74 Å", "Sn": "4 Ga at 2.61 Å [tetrahedron]", "Sb": "4 Ga at 2.65 Å [tetrahedron]", "Te": "4 Ga at 2.74 Å [TeGa₄ tetrahedron]"}, "lowest_mixture_of_other_formulas": [{"formula": "GaSb", "space_group": "F-43m", "share_of_atoms": 0.5, "formation_energy_eV_per_atom": -0.206, "structure_is_from": "the Materials Project"}, {"formula": "GaTe", "space_group": "C2/m", "share_of_atoms": 0.25, "formation_energy_eV_per_atom": -0.416, "structure_is_from": "the Materials Project"}, {"formula": "Ga", "share_of_atoms": 0.125}, {"formula": "Sn", "share_of_atoms": 0.125}], "energy_above_that_mixture_meV_per_atom": 21}, "structure": {"cell": {"a": 6.132, "c": 12.322}, "sites": [["Ga", "8i", 0.2407, 0.2407, 0.1266], ["Sn", "2a", 0, 0, 0], ["Sb", "4d", 0, 0.5, 0.25], ["Te", "2b", 0, 0, 0.5]], "relaxed_in": "r²SCAN+rVV10", "before_relaxation": {"source": "a calculated one from the Alexandria database", "space_group": "I-42m", "cell": {"a": 6.243, "c": 12.555}, "sites": [["Ga", "8i", 0.2407, 0.2407, 0.1266], ["Sn", "2a", 0, 0, 0], ["Sb", "4d", 0, 0.5, 0.25], ["Te", "2b", 0, 0, 0.5]]}}, "notes_on_the_results": {"notes": ["With a gap as narrow as this crystal's, r²SCAN+rVV10 can put the wrong valley lowest, as it does in Ge.", "The formation energy is relative to α-Ga, grey Sn, rhombohedral Sb and trigonal Te.", "No moments survive from a start with parallel spins.", "The band gap is direct, at Γ."]}, "run_times": {"relaxation_and_ground_state": ["The learned potential PET-MAD, first guess at the structure, which DFT may not use (8 atoms): 8 s on 4 vCPUs (AMD EPYC).", "r²SCAN+rVV10 single point, 3 runs (8 atoms): from 11 s (75 k-points) to 34 s (36 k-points, spin-polarised) on 4 vCPUs (AMD EPYC), summing to 67 s.", "r²SCAN+rVV10 relaxation (8 atoms, 75 k-points, 5 steps): 72 s on 4 vCPUs (AMD EPYC).", "r²SCAN+rVV10 single point with band energies, 2 runs (8 atoms, 5×5×5 k-mesh): 13 s (bands at 10 k-points) and 30 s (bands at 61 k-points) on 4 vCPUs (AMD EPYC).", "r²SCAN+rVV10+SOC single point with band energies, 2 runs (8 atoms, 75 k-points): 29 s (bands at 9 k-points) and 2.0 min (with a search for the band edges) on 16 vCPUs (AMD EPYC).", "Together these used 52 vCPU-minutes."]}}